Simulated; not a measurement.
{"formula": "RbPt2S3", "space_group": "R-3m", "property": "self-trapping of a carrier as a small polaron", "of": {"carrier": "electron"}, "method": {"name": "r²SCAN supercell at one k-point, searched from several distortions in PBEsol, with the carrier's self-interaction avoided by taking its energy from an orbital of the distorted, neutral cell and its forces from a run with a twentieth of it, and corrected for the cell's size", "program": "VASP 6.6.1, with our DFT code for the permittivities, and pydefect 0.10.1 for the correction", "known_error": "In 34 cases in oxides and halides, of which only three were free holes, it agreed with measurement on whether a carrier traps itself."}, "notes": ["A starting distortion around a single atom was calculated for Pt, and for no other element.", "The values leave out spin–orbit coupling.", "The remaining notes are on the crystal's structure and ground state.", "The gap in r²SCAN is typically 20 to 30% too narrow, by our tests.", "With spin–orbit coupling a gap in r²SCAN is usually too narrow, so it needn't be nearer the real one than the gap without."], "values": {"trapping_energy_eV": 0.0}, "structure": {"cell": {"a": 7.096, "c": 20.192}, "sites": [["Rb", "6c", 0, 0, 0.194], ["Pt", "3a", 0, 0, 0], ["Pt", "9e", 0.5, 0, 0], ["S", "18h", 0.1628, 0.8372, 0.6086]], "relaxed_in": "r²SCAN", "starting_structure": "a calculated one from the Materials Cloud three-dimensional crystals database, as copied in the data set Massive Atomic Diversity"}, "ground_state": {"method": "r²SCAN", "program": "our DFT code", "energy_above_hull_meV_per_atom": 0, "magnetic_order": "none"}, "notes_on_the_results": {"notes": ["The supercell has 48 atoms, and its images lie 10.6 Å apart. In that cell, at one mean-value k-point, away from Γ, VASP relaxed one starting distortion with PBEsol, and then with r²SCAN the lowest that stayed localised. In r²SCAN, at that k-point, the undistorted cell's lowest empty orbital is 56% on Pt and 44% on S, counting only what lies within spheres about the atoms, which would miss much of it if it is s-like. The electron's level is the energy of the lowest empty orbital of the distorted, neutral cell.", "A localised electron is only metastable, and costs 0.10 eV more than a free one at the conduction-band bottom. So the trapping energy is given as 0. Its level lies 0.11 eV below that edge, and the distortion costs 0.21 eV.", "27% of its orbital is on one Pt, with 21% on another Pt and 12% in all on two S, up to 7.1 Å away. The first Pt's 6 bonds to S, of 2.40 Å, change by between −0.03 and +0.06 Å.", "These energies already include pydefect's correction for the cell's small size, mostly for the ions' polarisation beyond it. It lowers the electron's energy by 0.06 eV and deepens its level by 0.13 eV, but those parts depend on the supercell, and only the totals belong to the crystal. The correction uses a high-frequency permittivity of 3.6 to 9.1 by axis, and a static permittivity of 5.3 to 12.5 by axis."]}, "run_times": {"this_property": ["Our DFT code, r²SCAN single point (12 atoms, 50 k-points): 7 s on 4 vCPUs (AMD EPYC).", "Our DFT code, r²SCAN DFPT Γ-point phonons, permittivity and Born charges with their ground state (12 atoms, 108 k-points, further k-points of its own for the field's response): 54 s on 16 vCPUs (AMD EPYC).", "pydefect, finite-size charge corrections, 2 runs: 3 to 4 s each on 4 vCPUs (AMD EPYC)."]}}